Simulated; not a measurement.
{"formula": "Rb2Zn3RuF12", "space_group": "R-3m", "property": "band gap", "method": {"name": "HSE06, without phonons or spin–orbit coupling", "program": "dft", "known_error": "In our one test on a magnet of a 4d or 5d metal HSE06's gap was about 2 eV wider than the measured one, and in 44 magnetic insulators of 3d metals it missed by 0.7 eV on average."}, "notes": ["The least direct gap is taken within one spin.", "Excitations within a partly filled d shell can absorb light far below this gap.", "Coordinates of k are in the reciprocal axes of the conventional cell.", "The remaining notes are on the crystal's structure and ground state.", "r²SCAN can choose the wrong magnetic order, or give one to a crystal that really has none."], "caution": "The crystal's structure or ground state is in some doubt; see the notes after the results.", "values": {"band_gap_eV": 2.61, "gap_type": "indirect", "valence_top_at": "zone-boundary point k = (0.5, 0, 0.5)", "conduction_bottom_at": "zone-boundary point k = (0, 0.5, 1)", "least_direct_gap_eV": 2.64, "least_direct_gap_at": "zone-boundary point k = (0, 0.5, 1)"}, "structure": {"cell": {"a": 7.264, "c": 18.685}, "sites": [["Rb", "6c", 0, 0, 0.3988], ["Zn", "9d", 0.5, 0, 0.5], ["Ru", "3a", 0, 0, 0], ["F", "18h", 0.1297, 0.8703, 0.9453], ["F", "18h", 0.133, 0.867, 0.189]], "relaxed_in": "r²SCAN", "starting_structure": "a calculated one from the Alexandria database"}, "ground_state": {"method": "r²SCAN", "program": "dft", "energy_above_hull_meV_per_atom": 52, "band_gap_eV": 0.79, "magnetic_order": "ferromagnetic", "kind_of_order_is_decided_in_this_method": false}, "notes_on_the_results": {"notes": ["Both edges belong to the minority spin.", "The remaining notes are on the crystal's structure and ground state.", "The magnetic order is undecided, since the lowest states are too close to rank with confidence. The spins lie 7.3 Å or more apart and hardly couple, so they would be paramagnetic at all but the lowest temperatures.", "The ground state leaves out spin–orbit coupling, which is strong on Ru, and can change or remove the moments, and with them the order and any gap."]}, "run_times": {"this_property": ["HSE06 single point with band energies (18 atoms, 3×3×3 k-mesh, bands at 4 k-points, spin-polarised): 27 s on 16 vCPUs (AMD EPYC)."]}}